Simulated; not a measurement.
{"material": "amorphous SiO₂/largely crystalline HfO₂ with an oxide layer of 75% Ti and 25% Nb", "family": "dipole layers between amorphous silica and largely crystalline hafnia", "design": {"dopant": "Ti", "codopant": "Nb", "share": 25}, "added_cations_1e14_per_cm2": {"Nb": 1.81, "Ti": 5.44}, "method": "Learned potentials made this structure. NEP89 quenched the two films, and PET-MAD relaxed them, and then, with every mass set to 25 u, melted the middle of the stack at 5000 K, held it at 3200 K for 4.5 ps, cooled it to 1400 K in 9 ps and then to 100 K, and relaxed it. r²SCAN at 500 eV (PAW, Γ point, dipole correction) then relaxed it for up to 12 steps, towards 0.12 eV/Å. Atoms tagged 0 stayed where the potentials put them, and those tagged 2 moved as one body. The undoped stacks' and crystalline oxides' values were calculated beforehand in the DFT code, with the same PAW files. A threshold shift is the vacuum step of a blank, which is the same stack with a layer of HfO₂, less this stack's.", "check_against_measurements": "This method missed its check: for six elements, differences between mean shifts were 0.32 V off, where 0.25 was allowed and predicting no change gives 0.44. That supports a large change's direction, and not its size. The other quantities are unchecked. No measured shift was compared for Nb. Measured with Ti alone, in other stacks: about +0.25 V for 1 nm of its oxide (Maeng et al., Applied Physics Letters 96, 082905, 2010).", "limits": "There is no silicon channel, gate metal or fixed charge, and the layer was put at the interface by hand. The potentials have no explicit long-range electrostatics. PET-MAD's energies favour large dipoles more than r²SCAN's do, so it probably exaggerates differences between layers. The slab's free faces can set its gap. The melt's height is fixed by an assumed volume for each oxide, which the added thickness mostly repeats.", "note": "This is one small glass. Its step scatters from glass to glass by 0.6 to 1.2 V, depending on the layer, so only the mean of many is a prediction. A state's shares are as the DFT code divides it among the atoms, and another division would give other shares.", "zero_of_the_shifts": "The blank only adds HfO₂ to HfO₂, which should shift nothing, yet its vacuum step lies 0.26 ± 0.05 V from that of the stack with no layer, for an unknown cause. So the zero of these shifts is unsure by about that much, and those from the blank were mostly more negative than the measured ones. This layer's mean shift is negative from the blank and positive from the stack with no layer, so the calculation doesn't show which way it moves a threshold.", "threshold_shift_of_all_cells_V": {"mean": -0.107, "standard_error": 0.066, "cells": 125, "mean_from_the_stack_with_no_layer": 0.155}, "r2SCAN": {"vacuum_step_hafnia_less_silica_eV": -1.629, "slab_gap_eV": 3.302, "highest_filled_state_shares": {"O": 0.94, "Si": 0.0, "Hf": 0.05, "Ti": 0.01, "Nb": 0.0}, "lowest_empty_state_shares": {"O": 0.21, "Si": 0.0, "Hf": 0.04, "Ti": 0.7, "Nb": 0.05}, "threshold_shift_V": 0.539, "largest_force_left_eV_per_angstrom": 0.097, "dopants": {"Nb": {"effective_coordination_number": 4.43, "oxygen_bond_angstrom": 1.91, "share_of_its_oxygens_on_Si": 0.3, "share_of_its_oxygens_on_Hf": 0.5}, "Ti": {"effective_coordination_number": 4.26, "oxygen_bond_angstrom": 1.868, "share_of_its_oxygens_on_Si": 0.25, "share_of_its_oxygens_on_Hf": 0.67}}, "Si_O_Si_bridges": 42, "oxygens_on_one_Si": 12, "O_O_bonds": 0}, "structure_from_the_learned_potentials": {"cell_angstrom": [10.5, 10.5, 29.0], "elements": "O O O Si O O Si Si O O O O O O Si O O Si Si O O O Si O O Si Si Si Si O O O Si Si O O O O O O O O O Si O Si O O O O O O Si Si Si O Si O Si O Si O O Si O Si Si O O O O O O O Hf Hf O O O Hf O O O Hf O Hf Hf O O O O Hf O Hf O O Hf O Hf O Hf O O Hf O Hf O O O O O O Hf O O O O Hf Hf Hf O O O O O Hf O Hf O O O Hf Hf Hf O O Hf O Hf O O O O O Ti Ti O O O O O O O Nb Ti Ti Ti O O O Ti O O O O O O O Nb", "tags": "0101010001001100011110011111000000101000011100110011001110000000111100112121111221111222211111112111122221221222211122112221111212112112212211211111111111111111111111111", "positions_angstrom": [[1.491, 1.993, 8.705], [2.545, 4.07, 10.158], [9.067, 2.102, 5.199], [1.556, 0.717, 18.706], [9.126, 8.83, 7.356], [4.73, 3.869, 11.875], [10.117, 4.784, 8.08], [3.852, 3.66, 6.368], [1.049, 8.034, 7.423], [2.947, 7.483, 10.351], [8.272, 7.332, 5.356], [5.706, 0.946, 7.926], [7.532, 2.329, 9.372], [0.327, 10.161, 8.778], [5.2, 6.271, 6.982], [8.322, 10.027, 5.161], [3.523, 3.583, 7.928], [0.675, 0.946, 9.656], [3.103, 4.017, 11.683], [8.399, 3.507, 11.526], [7.491, 7.733, 10.454], [2.605, 4.09, 5.455], [10.39, 8.672, 8.359], [1.565, 0.501, 10.938], [0.384, 5.922, 18.121], [8.622, 4.851, 12.402], [6.523, 9.017, 10.633], [8.864, 2.959, 10.073], [1.323, 4.971, 5.83], [8.034, 4.657, 5.552], [4.728, 7.453, 5.976], [4.507, 6.543, 8.43], [7.152, 0.854, 8.677], [3.943, 8.838, 6.272], [4.795, 0.735, 17.688], [4.949, 4.838, 6.278], [9.731, 4.32, 9.582], [9.481, 3.463, 7.376], [6.614, 1.457, 5.48], [8.233, 0.871, 7.458], [0.058, 4.29, 5.09], [5.13, 8.744, 9.898], [2.532, 2.603, 12.296], [3.981, 7.918, 9.14], [1.112, 4.947, 7.458], [1.286, 8.006, 5.811], [9.876, 1.716, 10.208], [3.674, 1.762, 10.073], [4.82, 10.1, 5.846], [6.773, 6.34, 7.243], [7.076, 5.03, 12.963], [10.026, 7.898, 9.767], [9.26, 3.594, 5.759], [5.319, 1.043, 6.335], [2.826, 2.83, 9.153], [9.058, 8.651, 12.341], [2.928, 1.218, 11.457], [9.29, 6.03, 7.441], [9.034, 8.709, 5.732], [0.013, 8.662, 5.082], [8.076, 6.075, 6.36], [2.578, 8.879, 5.422], [1.52, 6.485, 5.333], [8.101, 0.973, 5.835], [6.386, 9.322, 12.227], [3.058, 7.002, 11.933], [9.006, 7.65, 11.047], [9.177, 6.135, 11.61], [3.565, 8.89, 7.851], [4.25, 2.17, 5.939], [3.82, 0.192, 12.294], [7.237, 10.224, 9.792], [6.921, 5.491, 23.211], [2.818, 3.124, 17.141], [4.208, 5.728, 23.311], [1.72, 7.465, 18.238], [1.937, 5.035, 15.262], [3.412, 9.769, 21.174], [0.604, 2.013, 18.452], [4.325, 1.826, 23.35], [8.232, 0.377, 23.353], [1.017, 9.936, 14.73], [7.404, 4.279, 20.024], [9.509, 9.046, 19.554], [3.792, 8.571, 18.366], [6.99, 7.419, 22.525], [1.426, 3.684, 21.742], [5.287, 7.441, 23.744], [0.006, 3.609, 23.33], [9.86, 3.916, 19.156], [9.207, 0.187, 18.377], [8.3, 7.437, 16.746], [2.371, 7.931, 16.226], [1.148, 4.045, 18.051], [0.354, 1.98, 21.182], [4.846, 4.513, 14.375], [9.583, 9.199, 23.146], [2.153, 4.073, 19.862], [3.826, 5.374, 19.671], [0.157, 7.465, 20.083], [9.107, 2.032, 19.231], [8.049, 8.177, 23.918], [8.336, 6.301, 21.38], [9.199, 5.228, 22.905], [5.716, 2.075, 21.918], [4.492, 10.136, 19.454], [2.739, 2.235, 22.269], [4.919, 5.515, 21.496], [8.342, 1.498, 20.976], [2.354, 5.141, 22.748], [3.003, 0.118, 23.51], [8.508, 9.132, 21.436], [6.41, 3.997, 21.763], [5.316, 3.704, 17.014], [5.485, 5.949, 18.707], [1.658, 10.455, 17.323], [10.282, 6.888, 23.391], [4.198, 9.055, 22.98], [3.745, 4.801, 16.029], [4.654, 8.452, 16.519], [4.656, 3.776, 23.825], [5.516, 0.136, 23.471], [8.044, 3.415, 22.809], [4.134, 9.438, 14.81], [2.881, 5.684, 17.824], [9.295, 5.83, 19.593], [4.873, 3.475, 19.497], [9.41, 1.92, 22.688], [0.905, 10.216, 19.851], [0.231, 0.471, 23.298], [2.581, 6.864, 20.209], [5.68, 6.263, 13.81], [6.852, 0.235, 21.845], [10.374, 10.117, 16.342], [10.197, 3.831, 16.309], [2.902, 7.469, 23.206], [1.712, 0.339, 21.777], [7.194, 7.396, 14.455], [1.318, 6.946, 21.999], [5.823, 8.89, 21.577], [2.98, 1.182, 19.378], [0.053, 5.23, 21.326], [0.86, 8.915, 22.114], [6.256, 0.234, 19.908], [7.896, 8.968, 13.826], [6.503, 4.542, 18.327], [8.933, 8.999, 15.448], [2.587, 5.453, 12.237], [7.771, 2.627, 17.786], [6.533, 8.334, 16.941], [4.905, 1.89, 14.222], [7.346, 3.115, 14.719], [4.62, 7.049, 12.401], [8.525, 2.854, 16.065], [5.412, 0.243, 13.328], [4.305, 2.411, 18.03], [0.131, 5.13, 14.989], [8.357, 7.552, 18.835], [10.407, 8.467, 17.621], [9.325, 1.276, 15.766], [2.37, 8.812, 14.58], [4.694, 6.628, 15.658], [6.368, 1.532, 12.291], [6.824, 10.279, 14.45], [2.206, 7.892, 12.994], [9.731, 6.48, 15.56], [7.872, 5.418, 17.439], [9.719, 4.498, 13.546], [5.9, 3.058, 13.207]]}, "structure_after_r2SCAN": {"cell_angstrom": [10.5, 10.5, 29.0], "elements": "O O O Si O O Si Si O O O O O O Si O O Si Si O O O Si O O Si Si Si Si O O O Si Si O O O O O O O O O Si O Si O O O O O O Si Si Si O Si O Si O Si O O Si O Si Si O O O O O O O Hf Hf O O O Hf O O O Hf O Hf Hf O O O O Hf O Hf O O Hf O Hf O Hf O O Hf O Hf O O O O O O Hf O O O O Hf Hf Hf O O O O O Hf O Hf O O O Hf Hf Hf O O Hf O Hf O O O O O Ti Ti O O O O O O O Nb Ti Ti Ti O O O Ti O O O O O O O Nb", "tags": "0101010001001100011110011111000000101000011100110011001110000000111100112121111221111222211111112111122221221222211122112221111212112112212211211111111111111111111111111", "positions_angstrom": [[1.491, 1.993, 8.705], [2.388, 4.145, 10.099], [9.067, 2.102, 5.199], [2.005, 1.532, 18.205], [9.126, 8.83, 7.356], [4.669, 4.156, 11.595], [10.117, 4.784, 8.08], [3.852, 3.66, 6.368], [1.049, 8.034, 7.423], [2.882, 7.589, 10.255], [8.272, 7.332, 5.356], [5.706, 0.946, 7.926], [7.522, 2.333, 9.391], [0.335, 10.134, 8.873], [5.2, 6.271, 6.982], [8.322, 10.027, 5.161], [3.523, 3.583, 7.928], [0.673, 0.968, 9.684], [3.045, 4.21, 11.582], [8.484, 3.586, 11.538], [7.53, 7.68, 10.537], [2.605, 4.09, 5.455], [10.39, 8.672, 8.359], [1.532, 0.647, 11.019], [0.803, 6.744, 17.663], [8.721, 4.995, 12.313], [6.571, 9.002, 10.582], [8.86, 2.976, 10.064], [1.323, 4.971, 5.83], [8.034, 4.657, 5.552], [4.728, 7.453, 5.976], [4.507, 6.543, 8.43], [7.152, 0.854, 8.677], [3.943, 8.838, 6.272], [5.237, 1.535, 17.264], [4.949, 4.838, 6.278], [9.714, 4.34, 9.579], [9.481, 3.463, 7.376], [6.614, 1.457, 5.48], [8.233, 0.871, 7.458], [0.058, 4.29, 5.09], [5.192, 8.717, 9.837], [2.541, 2.821, 12.32], [3.994, 7.932, 9.107], [1.112, 4.947, 7.458], [1.286, 8.006, 5.811], [9.855, 1.728, 10.2], [3.636, 1.874, 10.144], [4.82, 10.1, 5.846], [6.773, 6.34, 7.243], [7.165, 5.37, 12.595], [10.056, 7.786, 9.664], [9.26, 3.594, 5.759], [5.319, 1.043, 6.335], [2.786, 2.88, 9.156], [9.262, 8.938, 12.011], [2.882, 1.384, 11.542], [9.29, 6.03, 7.441], [9.034, 8.709, 5.732], [0.013, 8.662, 5.082], [8.076, 6.075, 6.36], [2.578, 8.879, 5.422], [1.52, 6.485, 5.333], [8.101, 0.973, 5.835], [6.435, 9.425, 12.143], [3.056, 7.18, 11.84], [9.108, 7.706, 10.972], [9.458, 6.265, 11.654], [3.565, 8.89, 7.851], [4.25, 2.17, 5.939], [3.719, 0.336, 12.433], [7.314, 10.166, 9.718], [7.386, 6.39, 22.709], [3.3, 3.838, 16.818], [4.674, 6.628, 22.809], [2.129, 8.266, 17.785], [2.214, 5.599, 15.168], [3.858, 10.614, 20.691], [1.066, 2.83, 17.927], [4.791, 2.725, 22.848], [8.698, 1.276, 22.851], [1.484, 10.612, 14.247], [7.874, 5.217, 19.517], [9.946, 9.888, 19.057], [4.237, 9.33, 17.981], [7.456, 8.318, 22.022], [1.892, 4.584, 21.239], [5.752, 8.34, 23.242], [0.472, 4.508, 22.828], [10.318, 4.723, 18.702], [9.669, 0.983, 17.815], [8.775, 8.173, 16.311], [2.806, 8.686, 15.788], [1.551, 4.86, 17.489], [0.84, 2.867, 20.701], [5.055, 5.038, 13.968], [10.048, 10.098, 22.644], [2.602, 4.92, 19.359], [4.252, 6.195, 19.2], [0.632, 8.351, 19.581], [9.563, 2.852, 18.657], [8.515, 9.076, 23.415], [8.801, 7.2, 20.878], [9.664, 6.127, 22.402], [6.181, 2.974, 21.415], [4.963, 10.921, 18.999], [3.205, 3.134, 21.766], [5.384, 6.415, 20.994], [8.822, 2.389, 20.45], [2.82, 6.04, 22.246], [3.469, 1.017, 23.008], [8.973, 10.031, 20.933], [6.876, 4.896, 21.26], [5.774, 4.446, 16.613], [5.874, 6.786, 18.124], [2.084, 11.215, 16.848], [10.747, 7.787, 22.888], [4.664, 9.954, 22.478], [4.142, 5.404, 15.682], [5.11, 8.919, 16.214], [5.121, 4.675, 23.323], [5.982, 1.035, 22.968], [8.509, 4.315, 22.307], [4.698, 9.924, 14.538], [3.33, 6.512, 17.368], [9.744, 6.639, 19.125], [5.379, 4.346, 19.123], [9.876, 2.819, 22.185], [1.317, 11.077, 19.362], [0.696, 1.37, 22.796], [3.022, 7.686, 19.747], [5.996, 6.784, 13.446], [7.318, 1.135, 21.342], [10.825, 10.851, 15.836], [10.526, 4.586, 15.964], [3.367, 8.368, 22.704], [2.178, 1.238, 21.275], [7.608, 7.847, 14.162], [1.784, 7.845, 21.497], [6.289, 9.789, 21.075], [3.42, 1.968, 18.929], [0.51, 6.119, 20.82], [1.326, 9.814, 21.611], [6.701, 1.142, 19.417], [8.205, 9.437, 13.487], [6.947, 5.384, 17.841], [9.353, 9.685, 14.945], [2.497, 5.648, 12.169], [8.29, 3.444, 17.189], [7.005, 9.075, 16.486], [5.038, 2.286, 13.99], [7.415, 3.419, 14.312], [4.64, 7.243, 12.157], [8.901, 3.518, 15.375], [5.607, 0.608, 13.19], [4.797, 3.179, 17.7], [0.499, 5.746, 14.574], [8.803, 8.364, 18.383], [10.799, 9.231, 17.106], [9.801, 1.987, 15.159], [2.832, 9.498, 14.09], [5.148, 7.153, 15.272], [6.249, 1.853, 11.906], [7.212, 10.897, 13.988], [2.316, 8.16, 12.889], [10.217, 7.172, 15.046], [8.302, 6.244, 16.953], [9.621, 4.679, 13.644], [5.953, 3.416, 12.869]]}, "run_times": ["melt and quench of 2 cells with the learned potential PET-MAD, 64 runs (169 atoms): 2,472 to 5,498 s each on 4 vCPUs (AMD EPYC, Intel Xeon).", "r²SCAN relaxation, 127 runs (169 atoms): 113 to 826 s each on 16 vCPUs (AMD EPYC, Intel Xeon).", "HSE06 single point, 4 runs (169 atoms): 507 to 950 s each on 16 vCPUs (AMD EPYC, Intel Xeon)."]}